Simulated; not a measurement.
{"formula": "Rb2IF5", "space_group": "P-1", "property": "Bader charges", "method": {"name": "r²SCAN, with Bader's analysis of the density", "program": "our DFT code", "known_error": "In our tests on over 100 crystals, our DFT code's and VASP's mean charges of an element differed by 0.01 e in the median, and by about 0.3 e at most, in perchlorates, where our DFT code's match a calculation with all the electrons."}, "notes": ["Sites are numbered by element in the order of the structure's list, and are given only where an element's atoms differ by 0.05 e or more.", "A Bader charge is not an oxidation state: in a salt it's usually smaller, and in an alloy it also counts how the atoms share the space.", "Our own script averages the atoms' charges, and gives any maximum of the density on a bond between two like atoms of a non-metal or metalloid to those atoms.", "The values leave out spin–orbit coupling.", "The remaining notes are on the crystal's structure and ground state.", "The gap of a halide in r²SCAN is typically 25 to 35% too narrow, by our tests."], "structure": {"cell": {"a": 4.013, "b": 6.881, "c": 6.907, "alpha": 108.09, "beta": 92.04, "gamma": 101.15}, "sites": [["Rb", "2i", 0.4485, 0.3243, 0.6463], ["I", "1a", 0, 0, 0], ["F", "1g", 0, 0.5, 0.5], ["F", "2i", 0.1836, 0.9789, 0.2717], ["F", "2i", 0.3168, 0.2821, 0.0446]], "relaxed_in": "r²SCAN", "starting_structure": "a calculated one from the Alexandria database"}, "values": {"mean_charges_e": {"Rb": 0.91, "I": 1.9, "F": -0.74}, "charges_of_unlike_sites_e": {"F1": -0.88, "F2": -0.71, "F3": -0.71}, "mean_basin_volumes_Å3": {"Rb": 26.5, "I": 25.3, "F": 18.1}}, "ground_state": {"method": "r²SCAN", "program": "our DFT code", "energy_above_hull_meV_per_atom": 67, "magnetic_order": "none"}, "notes_on_the_results": {"notes": ["The basins leave out 5% of the cell, where the density is under 0.001 electrons per bohr³."]}, "run_times": {"this_property": ["Our DFT code, r²SCAN single point with Bader charges (8 atoms, 225 k-points): 37 s on 4 vCPUs (Intel Xeon)."]}}